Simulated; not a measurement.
{"material": "amorphous SiO₂/largely crystalline HfO₂ with an oxide layer of 75% Mo and 25% P", "family": "dipole layers between amorphous silica and largely crystalline hafnia", "design": {"dopant": "Mo", "codopant": "P", "share": 25}, "added_cations_1e14_per_cm2": {"Mo": 5.44, "P": 1.81}, "method": "Learned potentials made this structure. NEP89 quenched the two films, and PET-MAD relaxed them, and then, with every mass set to 25 u, melted the middle of the stack at 5000 K, held it at 3200 K for 4.5 ps, cooled it to 1400 K in 9 ps and then to 100 K, and relaxed it. r²SCAN at 500 eV (PAW, Γ point, dipole correction) then relaxed it for up to 12 steps, towards 0.12 eV/Å. Atoms tagged 0 stayed where the potentials put them, and those tagged 2 moved as one body. The undoped stacks' and crystalline oxides' values were calculated beforehand in the DFT code, with the same PAW files. A threshold shift is the vacuum step of a blank, which is the same stack with a layer of HfO₂, less this stack's. In trials with P alone, no chain of bonds joined the silica to the hafnia in 3 of 16 cells. The shift of such a cell is that of two separate faces with the oxide between them, and not of a bonded gate stack.", "check_against_measurements": "This method missed its check: for six elements, differences between mean shifts were 0.32 V off, where 0.25 was allowed and predicting no change gives 0.44. That supports a large change's direction, and not its size. The other quantities are unchecked. No measured shift was compared for Mo. No measured shift was compared for P.", "limits": "There is no silicon channel, gate metal or fixed charge, and the layer was put at the interface by hand. The potentials have no explicit long-range electrostatics. PET-MAD's energies favour large dipoles more than r²SCAN's do, so it probably exaggerates differences between layers. The slab's free faces can set its gap. The melt's height is fixed by an assumed volume for each oxide, which the added thickness mostly repeats.", "note": "This is one small glass. Its step scatters from glass to glass by 0.6 to 1.2 V, depending on the layer, so only the mean of many is a prediction. A state's shares are as the DFT code divides it among the atoms, and another division would give other shares.", "zero_of_the_shifts": "The blank only adds HfO₂ to HfO₂, which should shift nothing, yet its vacuum step lies 0.26 ± 0.05 V from that of the stack with no layer, for an unknown cause. So the zero of these shifts is unsure by about that much, and those from the blank were mostly more negative than the measured ones. This layer's mean shift is negative from the blank and positive from the stack with no layer, so the calculation doesn't show which way it moves a threshold.", "r2SCAN": {"vacuum_step_hafnia_less_silica_eV": -0.749, "slab_gap_eV": 1.709, "highest_filled_state_shares": {"O": 0.95, "Si": 0.0, "Hf": 0.05, "Mo": 0.0, "P": 0.0}, "lowest_empty_state_shares": {"O": 0.41, "Si": 0.0, "Hf": 0.0, "Mo": 0.59, "P": 0.0}, "threshold_shift_V": -0.869, "largest_force_left_eV_per_angstrom": 0.087, "dopants": {"Mo": {"effective_coordination_number": 3.91, "oxygen_bond_angstrom": 1.793, "share_of_its_oxygens_on_Si": 0.09, "share_of_its_oxygens_on_Hf": 0.32}, "P": {"effective_coordination_number": 3.97, "oxygen_bond_angstrom": 1.533, "share_of_its_oxygens_on_Si": 0.25, "share_of_its_oxygens_on_Hf": 0.12}}, "Si_O_Si_bridges": 46, "oxygens_on_one_Si": 4, "O_O_bonds": 0}, "structure_from_the_learned_potentials": {"cell_angstrom": [10.5, 10.5, 31.0], "elements": "O O O O Si O Si O O O O O Si O O Si Si Si O Si Si O O O Si O Si O O Si O O O Si O O O O O Si Si O O Si O O O O O Si Si O O O O O O Si Si O Si O O O Si Si O O Si O O Si O O Hf Hf O O O O O O O O O Hf Hf O Hf O Hf Hf Hf Hf O O Hf O Hf O O O O O O O O Hf Hf O Hf Hf Hf O O O Hf O O O O O O Hf O Hf O O O O O O Hf Hf O O O Hf O O O O Hf Hf O O O O Mo O O O Mo O P O Mo Mo O O O Mo O P O O Mo O O O O O O O O", "tags": "1011000011011110101110010000111011011111000100010111010000001110010100101121121211222112121112222122121112122222112222212112111112122121111222121111111111111111111111111111111", "positions_angstrom": [[4.832, 7.718, 13.062], [8.443, 6.073, 7.97], [6.406, 5.754, 12.632], [5.563, 10.124, 12.322], [9.724, 2.888, 8.451], [2.887, 0.908, 8.155], [4.263, 3.494, 7.123], [10.034, 6.24, 5.96], [0.796, 9.495, 10.143], [2.213, 0.009, 12.038], [4.219, 4.968, 6.456], [10.206, 6.671, 10.256], [3.63, 1.752, 9.367], [4.841, 6.454, 10.693], [0.878, 5.495, 12.418], [7.697, 0.242, 5.981], [1.632, 1.579, 11.692], [8.454, 5.959, 6.336], [7.636, 0.77, 11.295], [2.272, 4.731, 11.989], [4.909, 6.282, 12.312], [3.634, 6.554, 8.318], [2.22, 6.694, 6.154], [0.023, 1.274, 11.694], [1.938, 1.7, 7.069], [7.77, 4.581, 5.746], [6.352, 8.117, 6.24], [4.83, 7.526, 6.096], [8.086, 5.317, 10.664], [6.12, 0.241, 10.936], [8.616, 2.834, 12.175], [3.028, 2.708, 6.367], [8.906, 8.851, 9.185], [9.147, 5.673, 9.445], [8.655, 2.882, 7.264], [9.144, 1.966, 9.631], [9.855, 8.978, 15.346], [3.651, 5.29, 12.741], [2.352, 1.893, 10.311], [9.01, 1.618, 11.184], [7.491, 9.409, 8.624], [9.236, 10.458, 5.537], [0.541, 7.594, 8.055], [1.804, 9.068, 11.32], [6.641, 9.567, 5.508], [3.904, 3.24, 8.716], [10.012, 4.357, 9.086], [6.455, 9.63, 9.836], [6.643, 8.289, 7.823], [3.415, 6.617, 9.936], [7.969, 5.675, 12.279], [2.866, 8.071, 10.547], [7.672, 0.173, 7.615], [0.906, 8.103, 12.281], [0.144, 10.117, 7.822], [0.609, 8.67, 5.653], [5.844, 3.1, 6.952], [0.024, 8.908, 8.903], [0.727, 7.261, 6.454], [7.322, 1.73, 5.428], [0.031, 6.79, 11.885], [1.97, 3.114, 12.347], [2.505, 5.333, 10.45], [1.306, 0.767, 5.897], [0.179, 10.134, 6.192], [5.584, 9.076, 13.571], [0.671, 2.4, 7.87], [9.029, 6.896, 12.514], [3.73, 6.478, 6.721], [7.495, 7.1, 5.694], [4.952, 1.188, 10.199], [7.357, 3.101, 6.335], [7.482, 1.852, 21.637], [4.958, 1.915, 21.903], [7.33, 7.163, 25.143], [1.08, 3.643, 21.382], [0.984, 3.212, 16.806], [8.478, 1.913, 25.571], [8.029, 6.912, 15.994], [8.804, 3.664, 23.758], [7.44, 8.985, 21.771], [10.161, 8.875, 21.922], [3.228, 5.409, 25.569], [0.83, 3.66, 23.565], [0.791, 8.912, 25.524], [1.065, 0.162, 21.413], [8.918, 1.739, 20.097], [8.479, 8.911, 25.571], [6.48, 3.639, 21.453], [6.079, 3.665, 23.559], [3.696, 9.061, 20.074], [3.694, 1.952, 20.27], [0.993, 7.14, 21.453], [7.33, 3.663, 25.145], [3.234, 8.916, 25.568], [6.038, 8.914, 25.512], [4.67, 8.915, 24.038], [8.344, 4.365, 16.188], [9.922, 8.913, 24.049], [3.233, 1.913, 25.567], [7.598, 7.323, 19.974], [3.549, 3.663, 23.75], [4.263, 7.024, 16.056], [0.253, 4.92, 19.295], [2.187, 8.821, 21.453], [3.554, 7.164, 23.758], [8.148, 5.662, 18.213], [4.669, 1.915, 24.038], [7.333, 0.162, 25.145], [0.789, 1.914, 25.526], [9.921, 1.914, 24.05], [2.083, 3.662, 25.148], [6.311, 0.179, 21.433], [4.61, 9.648, 14.788], [8.802, 7.166, 23.753], [6.033, 5.414, 25.515], [2.083, 7.163, 25.149], [6.08, 7.162, 23.557], [0.832, 7.166, 23.564], [4.92, 5.449, 21.953], [3.553, 0.166, 23.751], [2.206, 5.438, 21.746], [0.886, 8.113, 17.69], [2.088, 0.163, 25.15], [2.434, 0.26, 19.899], [6.224, 7.25, 21.448], [0.45, 2.438, 19.484], [10.16, 1.957, 21.827], [2.225, 8.946, 15.457], [0.786, 5.417, 25.517], [2.33, 5.448, 17.496], [8.476, 5.416, 25.568], [4.667, 5.413, 24.04], [3.736, 5.368, 20.368], [6.037, 1.916, 25.512], [4.888, 8.964, 21.849], [10.147, 5.363, 21.824], [8.768, 5.621, 20.165], [6.143, 8.872, 16.864], [8.806, 0.163, 23.759], [0.832, 0.162, 23.569], [6.081, 0.162, 23.558], [8.828, 8.951, 20.252], [9.917, 5.416, 24.044], [7.112, 2.731, 14.311], [7.01, 8.852, 14.322], [7.371, 5.483, 21.649], [10.187, 0.014, 19.954], [1.335, 2.027, 17.932], [5.078, 3.714, 20.008], [2.194, 6.855, 19.655], [10.186, 5.981, 16.844], [4.399, 8.66, 16.373], [4.743, 7.184, 19.986], [8.432, 3.158, 13.685], [3.58, 9.055, 17.916], [7.908, 9.063, 16.132], [0.794, 9.241, 16.351], [7.676, 0.137, 19.824], [2.227, 1.944, 21.736], [3.075, 2.02, 18.081], [1.027, 6.166, 18.272], [2.587, 3.719, 19.988], [8.632, 5.765, 16.796], [10.141, 7.288, 19.891], [9.467, 2.55, 14.625], [8.006, 2.437, 16.315], [8.93, 2.054, 17.781], [4.927, 0.205, 19.934], [0.807, 0.436, 17.023], [8.539, 4.703, 13.493], [8.607, 8.944, 17.73], [8.173, 3.65, 20.08], [7.931, 0.334, 15.966], [6.442, 2.466, 16.89]]}, "structure_after_r2SCAN": {"cell_angstrom": [10.5, 10.5, 31.0], "elements": "O O O O Si O Si O O O O O Si O O Si Si Si O Si Si O O O Si O Si O O Si O O O Si O O O O O Si Si O O Si O O O O O Si Si O O O O O O Si Si O Si O O O Si Si O O Si O O Si O O Hf Hf O O O O O O O O O Hf Hf O Hf O Hf Hf Hf Hf O O Hf O Hf O O O O O O O O Hf Hf O Hf Hf Hf O O O Hf O O O O O O Hf O Hf O O O O O O Hf Hf O O O Hf O O O O Hf Hf O O O O Mo O O O Mo O P O Mo Mo O O O Mo O P O O Mo O O O O O O O O", "tags": "1011000011011110101110010000111011011111000100010111010000001110010100101121121211222112121112222122121112122222112222212112111112122121111222121111111111111111111111111111111", "positions_angstrom": [[4.521, 7.812, 12.974], [8.443, 6.073, 7.97], [6.342, 6.023, 12.616], [5.299, 10.22, 12.154], [9.724, 2.888, 8.451], [2.887, 0.908, 8.155], [4.263, 3.494, 7.123], [10.034, 6.24, 5.96], [0.739, 9.518, 10.164], [2.158, 0.027, 12.038], [4.219, 4.968, 6.456], [10.212, 6.67, 10.249], [3.616, 1.765, 9.35], [4.77, 6.474, 10.673], [0.822, 5.507, 12.422], [7.697, 0.242, 5.981], [1.594, 1.595, 11.683], [8.454, 5.959, 6.336], [7.575, 0.817, 11.334], [2.216, 4.751, 11.983], [4.796, 6.369, 12.292], [3.634, 6.554, 8.318], [2.22, 6.694, 6.154], [-0.022, 1.309, 11.706], [1.938, 1.7, 7.069], [7.77, 4.581, 5.746], [6.352, 8.117, 6.24], [4.83, 7.526, 6.096], [8.023, 5.421, 10.625], [6.079, 0.298, 10.878], [8.584, 2.914, 12.118], [3.028, 2.708, 6.367], [8.902, 8.835, 9.172], [9.143, 5.685, 9.436], [8.655, 2.882, 7.264], [9.124, 1.966, 9.627], [9.19, 9.378, 15.219], [3.6, 5.305, 12.724], [2.355, 1.886, 10.317], [8.964, 1.651, 11.186], [7.491, 9.409, 8.624], [9.236, 10.458, 5.537], [0.541, 7.594, 8.055], [1.768, 9.084, 11.318], [6.641, 9.567, 5.508], [3.904, 3.24, 8.716], [10.012, 4.357, 9.086], [6.478, 9.652, 9.842], [6.643, 8.289, 7.823], [3.349, 6.629, 9.915], [7.885, 5.853, 12.215], [2.799, 8.092, 10.493], [7.672, 0.173, 7.615], [0.9, 8.108, 12.285], [0.144, 10.117, 7.822], [0.609, 8.67, 5.653], [5.844, 3.1, 6.952], [0.024, 8.908, 8.903], [0.727, 7.261, 6.454], [7.322, 1.73, 5.428], [0.006, 6.814, 11.878], [1.919, 3.132, 12.328], [2.439, 5.35, 10.441], [1.306, 0.767, 5.897], [0.179, 10.134, 6.192], [5.132, 9.249, 13.434], [0.671, 2.4, 7.87], [8.997, 7.017, 12.469], [3.73, 6.478, 6.721], [7.495, 7.1, 5.694], [4.984, 1.25, 10.085], [7.357, 3.101, 6.335], [6.583, 2.345, 21.467], [4.069, 2.44, 21.716], [6.412, 7.686, 24.951], [0.192, 4.16, 21.208], [0.13, 3.599, 16.643], [7.56, 2.437, 25.378], [7.32, 7.301, 15.85], [7.886, 4.188, 23.566], [6.533, 9.474, 21.564], [9.257, 9.379, 21.722], [2.309, 5.933, 25.376], [-0.088, 4.184, 23.373], [-0.127, 9.436, 25.331], [0.165, 0.679, 21.222], [8.015, 2.236, 19.944], [7.561, 9.435, 25.379], [5.588, 4.146, 21.279], [5.16, 4.189, 23.366], [2.808, 9.582, 19.886], [2.811, 2.467, 20.107], [0.092, 7.663, 21.274], [6.412, 4.186, 24.952], [2.315, 9.44, 25.375], [5.119, 9.438, 25.32], [3.751, 9.439, 23.845], [7.575, 4.74, 15.96], [9.003, 9.437, 23.856], [2.314, 2.437, 25.375], [6.702, 7.797, 19.762], [2.631, 4.186, 23.558], [3.526, 7.427, 16.035], [-0.586, 5.38, 19.221], [1.284, 9.346, 21.239], [2.636, 7.687, 23.566], [7.35, 6.01, 18.026], [3.751, 2.438, 23.845], [6.415, 0.685, 24.952], [-0.13, 2.438, 25.333], [9.003, 2.438, 23.858], [1.165, 4.185, 24.956], [5.415, 0.678, 21.249], [4.035, 9.865, 14.488], [7.884, 7.69, 23.56], [5.115, 5.937, 25.323], [1.165, 7.686, 24.956], [5.162, 7.685, 23.364], [-0.086, 7.689, 23.372], [4.018, 5.968, 21.752], [2.635, 0.689, 23.559], [1.31, 5.971, 21.54], [0.174, 8.485, 17.442], [1.169, 0.686, 24.957], [1.52, 0.786, 19.668], [5.327, 7.756, 21.251], [-0.421, 2.918, 19.291], [9.264, 2.476, 21.639], [1.625, 9.454, 15.29], [-0.133, 5.941, 25.324], [1.555, 5.792, 17.465], [7.557, 5.939, 25.375], [3.748, 5.936, 23.847], [2.858, 5.876, 20.166], [5.119, 2.439, 25.319], [3.978, 9.482, 21.649], [9.241, 5.895, 21.654], [7.88, 6.117, 20.014], [5.429, 9.307, 16.657], [7.888, 0.686, 23.566], [-0.087, 0.686, 23.376], [5.162, 0.686, 23.366], [7.935, 9.441, 20.043], [8.999, 5.94, 23.851], [6.729, 2.997, 13.943], [6.523, 9.149, 14.233], [6.473, 5.998, 21.478], [9.284, 0.52, 19.775], [0.525, 2.461, 17.802], [4.21, 4.23, 19.813], [1.313, 7.368, 19.472], [9.432, 6.303, 16.69], [3.655, 9.086, 16.182], [3.848, 7.708, 19.785], [8.166, 3.307, 13.558], [2.848, 9.595, 17.698], [7.223, 9.46, 16.035], [0.144, 9.675, 16.172], [6.775, 0.634, 19.64], [1.329, 2.439, 21.554], [2.26, 2.566, 17.915], [0.216, 6.553, 18.14], [1.715, 4.217, 19.847], [7.877, 6.122, 16.627], [9.268, 7.772, 19.685], [8.984, 2.706, 14.682], [7.239, 2.812, 16.096], [7.967, 2.522, 17.667], [4.027, 0.721, 19.75], [0.042, 0.826, 16.905], [8.418, 4.828, 13.38], [7.87, 9.35, 17.66], [7.293, 4.151, 19.944], [7.273, 0.719, 15.798], [5.604, 2.785, 16.408]]}, "run_times": ["melt and quench of 2 cells with the learned potential PET-MAD, 64 runs (175 atoms): 2,249 to 5,786 s each on 4 vCPUs (AMD EPYC, Intel Xeon).", "r²SCAN relaxation, 127 runs (175 atoms): 171 to 1,363 s each on 16 vCPUs (AMD EPYC, Intel Xeon).", "HSE06 single point, 3 runs (175 atoms): 626 to 751 s each on 16 vCPUs (AMD EPYC).", "r²SCAN relaxation (175 atoms): 1,046 s on 16 vCPUs (Intel Xeon)."]}